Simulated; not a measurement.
{"formula": "NaLiCoBr4", "space_group": "I-4", "property": "relaxed structure and formation energy", "method": {"name": "r²SCAN+U+rVV10 (U = 2.3 eV on Co)", "program": "dft", "known_error": "On oxides and halides with a U in our tests, it missed measured formation enthalpies by 0.03 eV per atom and volumes by 2% on average. Its competing phases and elements may have used any of our builds. Put on one zero, their energies agreed within 0.13 meV per atom in nine of ten, but about one magnetic run in fifty ended in another state."}, "notes": ["A learned potential took the relaxation's first steps, and DFT finished it. No distortion of lower symmetry was looked for, except any that an order of spins or orbitals brings, so the crystal may be unstable against one.", "The hull is built from a list of measured and predicted phases of these elements, in the same method. Most of those were relaxed by a learned potential and then loosely by DFT, which in a few left the potential's cell as it was.", "The energies of the metals with a U, and of O₂, F₂ and Cl₂, each have a shift that is fitted to measured formation enthalpies.", "The formation energy is relative to bcc Na, bcc Li, Co's fitted energy and solid Br₂.", "Our list of phases has no other structure of this formula, so none was compared.", "In our tests on five chlorides and bromides, the gap in r²SCAN with a U was up to 1.5 eV too narrow.", "r²SCAN+U+rVV10 can choose the wrong magnetic order, or give one to a crystal that really has none."], "caution": "Some of these results are doubtful; see the notes after them.", "structure": {"cell": {"a": 6.711, "c": 8.945}, "sites": [["Na", "2a", 0, 0, 0], ["Li", "2b", 0, 0, 0.5], ["Co", "2c", 0, 0.5, 0.25], ["Br", "8g", 0.212, 0.2487, 0.3637]], "relaxed_in": "r²SCAN+U+rVV10 (U = 2.3 eV on Co)", "before_relaxation": {"source": "a calculated one from the Alexandria database", "space_group": "I-4", "cell": {"a": 6.616, "c": 10.517}, "sites": [["Na", "2a", 0, 0, 0], ["Li", "2b", 0, 0, 0.5], ["Co", "2c", 0, 0.5, 0.25], ["Br", "8g", 0.1978, 0.2615, 0.37]]}}, "values": {"formation_energy_eV_per_atom": -1.236, "energy_above_hull_meV_per_atom": 65, "band_gap_eV": 3.13, "gap_is_direct": false, "least_direct_gap_eV": 3.43, "density_g_per_cm3": 3.37, "volume_Å3_per_atom": 28.77, "magnetic_order": "ferromagnetic", "kind_of_order_is_decided_in_this_method": false, "net_moment_μB_per_formula_unit": 3.0, "dimensions_of_bonding": 3, "is_polar": false, "nearest_neighbours_Å": {"Co–Br": 2.43, "Li–Br": 2.51, "Na–Br": 2.84}, "neighbours": {"Na": "4 Br at 2.84 Å [NaBr₄, with angles of 101 and 129°]", "Li": "4 Br at 2.51 Å [LiBr₄ tetrahedron, angles 104 to 122°]", "Co": "4 Br at 2.43 Å [CoBr₄, with angles of 100 and 130°]", "Br": "1 Co at 2.43 Å, 1 Li at 2.51 Å and 1 Na at 2.84 Å"}, "lowest_mixture_of_other_formulas": [{"formula": "CoBr2", "space_group": "P-3m1", "share_of_atoms": 0.429, "formation_energy_eV_per_atom": -0.679, "structure_is_from": "the Materials Project"}, {"formula": "LiBr", "space_group": "Fm-3m", "share_of_atoms": 0.286, "formation_energy_eV_per_atom": -1.736, "structure_is_from": "the Materials Project"}, {"formula": "NaBr", "space_group": "Fm-3m", "share_of_atoms": 0.286, "formation_energy_eV_per_atom": -1.8, "structure_is_from": "the Materials Project"}], "energy_above_that_mixture_meV_per_atom": 65}, "notes_on_the_results": {"notes": ["Another state ties with parallel spins, which are shown by convention.", "The lowest orders that were compared lie within 1 meV per magnetic atom of each other, so in this method the crystal would order only below about 10 K, if at all, unless other pairs of spins couple more strongly.", "Through its 4 Br, Na shares corners with 4 Li and 4 Co. Through its 4 Br, Li shares corners with 4 Na and 4 Co. Through its 4 Br, Co shares corners with 4 Na and 4 Li.", "The magnetic order is undecided, since the lowest states are too close to rank with confidence.", "The gap depends on the order: in r²SCAN+U+rVV10 and on the same k-points, another state, with opposed spins and no net moment, has a gap that is 0.09 eV wider.", "Occupations of the d shells' natural orbitals, out of 1 for each spin, with U = 2.3 eV on Co: Co, majority 1.00 × 5 and minority 0.99 × 2, 0.16, 0.09 × 2.", "The electrons with a U may settle in several states, and this is the lowest that a search found in this cell.", "The band gap runs from the top of the valence bands at Γ in the majority spin to the bottom of the conduction bands at the zone-boundary point k = (0.5, 0, 0.5) in the other. The least direct gap within one spin lies at the zone-boundary point k = (0.5, 0.5, 0). Here k is in the reciprocal axes of the conventional cell."]}, "run_times": {"relaxation_and_ground_state": ["The learned potential PET-OMat, first guess at the structure, which DFT may not use (7 atoms): 5 s on 4 vCPUs (AMD EPYC).", "r²SCAN+U+rVV10 single point, 13 runs (spin-polarised): from 8 s (7 atoms, 3×3×3 k-mesh, light settings) to 24 s (7 atoms, 192 k-points) on 4 vCPUs (Intel Xeon), summing to 3.3 min.", "r²SCAN+U+rVV10 single point, 4 runs (14 atoms, spin-polarised): from 8 s (32 k-points, light settings) to 24 s (96 k-points) on 16 vCPUs (Intel Xeon), summing to 50 s.", "r²SCAN+U+rVV10 search for the lowest filling of the orbitals, 2 runs (7 atoms, 16 k-points, spin-polarised, light settings): 14 to 43 s each on 4 vCPUs (Intel Xeon).", "r²SCAN+U+rVV10 relaxation, 2 runs (7 atoms, 4×4×4 k-mesh, spin-polarised): 11 s (2 steps) and 16 s (8 steps) on 16 vCPUs (Intel Xeon).", "r²SCAN+U+rVV10 single point (7 atoms, 3×3×3 k-mesh, light settings): 15 s on 4 vCPUs (Intel Xeon).", "r²SCAN+U+rVV10 single point with band energies, 2 runs (7 atoms, 192 k-points, spin-polarised): 9 s (bands at 40 k-points) and 17 s (bands at 55 k-points) on 16 vCPUs (Intel Xeon).", "Together these used 46 vCPU-minutes."]}}